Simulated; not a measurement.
{"formula": "Ca4Pt2In5", "space_group": "P2/m", "property": "orbital make-up of the electronic states", "method": {"name": "r²SCAN, with Löwdin's projections of the states", "program": "our DFT code", "known_error": "In our tests on 61 crystals, our DFT code and VASP agreed within 0.05 eV on a centre and 1 point on a share nine times in ten, but another choice of orbitals often changes a share by 10 to 60% of itself, and typically moves a centre by 0.1 eV, or by 0.3 for an early metal's d and 0.7 for a metal's p."}, "notes": ["Our DFT code projects the states on free atoms' orbitals, made orthogonal by Löwdin's method, and our own script averages over energy, so counts and shares are approximate.", "A shell's centre is the mean energy of the middle 80% of its filled states, over all its element's atoms, and its marks are the means around their 10% and 90% points. Its count includes its share of the bonds, so a formally empty shell has one too.", "Energies are from the Fermi level, and states are counted down to −12 eV, or −17 for In 5s and In 5p. A shell may have gaps between its marks, so its centre is a mean and needn't be a level. Weight in a distant band can pull a mark far out, and the centre too.", "Densities of states are of both spins, and are converged to about 5%, except beside narrow peaks and in dips. Those at the Fermi level are averaged over about 0.1 eV, so beside a steep edge they take in its tail.", "The rest of the states lies in shells that aren't named, such as most elements' outer s, or in no orbital, as between the atoms. Most metals' empty p shells aren't projected on, so their neighbours' counts and shares take in part of that weight.", "The empty d shell of Ca is projected on for the shares, and not for the counts.", "The d shell of Ca is wide enough to take in part of the neighbours' states, so its weight at the Fermi level can be too high.", "These states are calculated without spin–orbit coupling, which would split In 5p and Pt 5d."], "structure": {"cell": {"a": 7.658, "b": 3.751, "c": 9.791, "beta": 93.68}, "sites": [["Ca", "2m", 0.2745, 0, 0.5522], ["Ca", "2m", 0.3327, 0, 0.1399], ["Pt", "2n", 0.4298, 0.5, 0.3576], ["In", "1b", 0, 0.5, 0], ["In", "2n", 0.0602, 0.5, 0.3152], ["In", "2n", 0.3126, 0.5, 0.8347]], "relaxed_in": "r²SCAN", "starting_structure": "a calculated one from the Alexandria database"}, "values": {"filled_shells": {"Pt 5d": {"electrons_per_atom": 9.4, "centre_eV": -2.93, "lower_mark_eV": -3.9, "upper_mark_eV": -1.8}, "In 5s": {"electrons_per_atom": 1.4, "centre_eV": -5.27, "lower_mark_eV": -7.5, "upper_mark_eV": -1.7}, "In 5p": {"electrons_per_atom": 2.3, "centre_eV": -2.19, "lower_mark_eV": -5.8, "upper_mark_eV": -0.3}}, "states_at_the_fermi_level_per_eV_per_atom": 0.47, "mean_states_per_eV_per_atom_in_ranges_from_the_fermi_level": {"−1.5 to 0 eV": 0.49, "−0.3 to 0 eV": 0.54, "0 to 0.3 eV": 0.45, "0 to 1.5 eV": 0.46}, "shares_at_the_fermi_level_percent": {"In 5p": 57, "Ca 3d": 23, "Pt 5d": 7, "In 5s": 5, "the rest": 8}, "states_at_the_fermi_level_per_eV_per_atom_of_its_element": {"Ca 3d": 0.29, "Pt 5d": 0.18, "In 5s": 0.05, "In 5p": 0.59}}, "ground_state": {"method": "r²SCAN", "program": "our DFT code", "energy_above_hull_meV_per_atom": 116, "magnetic_order": "none"}, "notes_on_the_results": {"notes": ["Within 1.5 eV of the Fermi level the density of states, per eV and atom and averaged over about 0.1 eV, is highest (0.56) at −0.70 eV. Within 1.5 eV of the Fermi level it is lowest (0.40) at +0.65 eV."]}, "run_times": {"this_property": ["Our DFT code, r²SCAN single point with density of states, 2 runs (11 atoms, 200 k-points, 1,134-point k-mesh for the density of states): 34 to 60 s each on 16 vCPUs.", "Of these, the runs added for the analysis of the shells (methods run: r²SCAN) used 9.1 vCPU-minutes.", "Of these, the runs added for the analysis of the Fermi level (methods run: r²SCAN) used 16 vCPU-minutes.", "A calculation may also rest on runs that weren't added for it."]}}